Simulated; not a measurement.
{"formula": "CoReO4", "space_group": "Cmmm", "property": "refractive index and optical absorption", "method": {"name": "r²SCAN+U by independent particles, moved to HSE06's gap, without excitons, local fields, phonons or spin–orbit coupling", "program": "dft", "known_error": "We have no test on magnets, and in our tests on 54 other crystals with direct gaps over 1.2 eV, it missed the refractive index measured below the gap by 3% on average."}, "notes": ["In a magnet one shift for all transitions is crude, and those within an ion's own shell, which colour many such crystals, are missing. If p, d or f levels of Re form a band edge, spin–orbit coupling mixes them, which can brighten a weak or forbidden transition, though not one that parity forbids, and can shrink the spread between polarisations.", "Spin–orbit coupling, which is left out, may change the gap and this spectrum.", "The onsets share the error of HSE06's gap. In our tests on 44 magnetic insulators of 3d metals, HSE06 missed the measured gap, mostly an edge of absorption, by 0.7 eV on average, and was usually too wide.", "The remaining notes are on the crystal's structure and ground state.", "A non-collinear magnetic order, of which none was calculated, may be lower.", "The magnetic orders were compared without spin–orbit coupling, which is strong on Re, and can change which is lowest.", "r²SCAN+U can choose the wrong magnetic order, or give one to a crystal that really has none."], "caution": "Some of these results are doubtful; see the notes after them.", "structure": {"cell": {"a": 6.413, "b": 6.572, "c": 3.073}, "sites": [["Co", "2a", 0, 0, 0], ["Re", "2c", 0.5, 0, 0.5], ["O", "4h", 0.2156, 0, 0.5], ["O", "4i", 0, 0.3104, 0]], "relaxed_in": "r²SCAN+U (U = 2.3 eV on Co)", "starting_structure": "a calculated one from the Materials Project"}, "values": {"refractive_index_at_long_wavelengths": 2.71, "electronic_permittivity": 7.33, "refractive_index_at_589_nm": 3.09, "refractive_index_at_589_nm_by_polarisation": {"along a": 3.66, "along b": 2.66, "along c": 2.85}, "birefringence_at_long_wavelengths": 0.747, "birefringence_at_589_nm": 0.999, "abbe_number": null, "onset_of_direct_absorption_at_1_per_μm_eV": 2.29, "onset_above_band_gap_eV": 0.29, "onset_of_direct_absorption_at_10_per_μm_eV": 2.63, "direct_absorption_at_589_nm_per_μm": 0, "efficiency_of_an_ideal_solar_cell_0.5_μm_thick_by_direct_absorption_percent": 14.3}, "ground_state": {"method": "r²SCAN+U", "program": "dft", "energy_above_hull_meV_per_atom": 34, "magnetic_order": "antiferromagnetic"}, "notes_on_the_results": {"notes": ["Every transition is moved up by 0.84 eV, which makes the least direct gap 2.24 eV, as in HSE06. The band gap in HSE06 is 2.00 eV, and without phonons nothing is absorbed between the two.", "The transition across r²SCAN+U's least direct gap is forbidden or nearly so: its Kane energy 2|p|²/m is under 0.01 eV. The first transition at that point whose mean Kane energy is 1 eV or more lies 1.42 eV higher.", "Some polarisation reaches 1 per μm at 2.26 eV, and at 2.56 eV all of them do, a spread of 0.30 eV. By axis, it is first reached at 2.26 eV along a, 2.29 eV along b and 2.56 eV along c.", "Up to 9 eV, the mean ε₂, smoothed by 0.1 eV, has peaks of 10 at 3.4 eV, 9.3 at 5.0 eV and 3.2 at 7.3 eV.", "The mean index rises by 0.4537 from 656 to 486 nm, for an Abbe number of 4.6, which doesn't count, since the crystal absorbs at or near those wavelengths.", "Sunlight (AM1.5G) offers 14.7 mA/cm² above the band gap of 2.00 eV, of which a film 500 nm thick on a mirror, with no reflection at its front, absorbs 9.2 by direct transitions. With only the radiative loss of a perfect absorber with that gap, a film's efficiency would be 14.3%.", "The order of its spins splits polarisations that the given structure makes alike, so the spread of the onsets is unsure, and the birefringence may owe something to that order.", "HSE06 can hold up moments and open a false gap in a compound of a 4d or 5d metal that is really a metal, as many ruthenates and molybdates are.", "The remaining notes are on the crystal's structure and ground state.", "The crystal lies 34 meV per atom above another structure of this formula, one from our own calculations in space group C2/m.", "The crystal has moments on Re, which has no U, and in our tests on such compounds the gap in r²SCAN+U was typically a third of HSE06's."]}, "run_times": {"this_property": ["HSE06 single point with band energies (12 atoms, 72 k-points, bands at 12 k-points, spin-polarised): 43 s on 16 vCPUs (AMD EPYC).", "r²SCAN+U single point with independent-particle optics (12 atoms, 288 k-points, 144-point k-mesh for the optics, 108 bands, k·p interpolation between the k-points, spin-polarised): 46 s on 16 vCPUs (AMD EPYC).", "r²SCAN+U single point with independent-particle optics (12 atoms, 288 k-points, 1 k-point for the optics, 36 empty bands, spin-polarised): 28 s on 16 vCPUs (AMD EPYC).", "Together these used 31 vCPU-minutes."]}}